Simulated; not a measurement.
{"title": "Electromigration barriers: the Ir vacancy on IrSi(011)", "crystal": {"formula": "IrSi", "structure": "MnP type", "space group": "Pnma (62)", "r²SCAN conventional cell's edges in Å, and its angles": [5.542, 3.253, 6.27, 90.0, 90.0, 90.0]}, "face": "An ideal cut, bare and relaxed, with no search for a reconstruction or segregation. It has Si outermost. Of this plane's 4 ideal cuts it's the lowest in r²SCAN, at the exact composition. Of the 5 densest lattice planes that were compared, this has the lowest r²SCAN surface energy, as the mean of a cut's two sides. Those cuts are all between whole layers. A face with only part of its top layer wasn't among them, and can be lower.", "method": "Plane-wave PAW DFT, in a periodic slab of 104 atoms, 8.4 Å thick, with its lowest layers held, about 15 Å of vacuum and a dipole correction, at the perfect crystal's lattice at 0 K, with no spin–orbit coupling or zero-point energy. The learned potential PET-MAD proposed the starting structures, and gives none of the values. Structures and vibrations are r²SCAN's, without spin, with 0.25 eV of Gaussian smearing and k-points about 0.24 Å⁻¹ apart. Energies are single points on an interpolated mesh that is twice as fine, extrapolated from 0.15 eV of smearing to none, each with a search for lower electronic and magnetic states at 0.24 Å⁻¹. PBEsol and RPBE take those structures, scaled to their own volumes of the crystal. The smooth cutoff's middle is 570 eV in r²SCAN and 360 eV in the others. The vibrations of form 2, the saddle of hop 3, the saddle of hop 5 and the saddle of hop 6 were run separately, in 61 minutes on an H100, and aren't among its listed runs.", "lab_check": "This method missed its lab check. The main method differed from 11 measured barriers of a metal's own adatom, on faces of Al, Cu, Ir, Rh and W, by 22% on average (9 too high), and gave no value for 1 more. Our limit for passing is 20%. Vacancies, formation energies and compounds' faces are unchecked.", "our_tests": "In r²SCAN, on pure metals, larger slabs moved 47 defects' easiest barriers on average by 5% of their mean size (0.29 eV at most, and 8 by over 10%), their formation energies by 10% (0.22 eV, and 22), and 39 activation energies by 4% (0.28 eV, and 7). Denser k-points moved barriers and activation energies by under 1% on average, and δD's prefactor by up to twofold. Compounds' faces weren't tested so. A search can miss a lower form or route. ", "about": "As this defect travels it carries 1 Ir atom the other way. A migration barrier is the highest saddle of the lowest route found on which the defect advances without end, over the lowest form that has the same atoms, which needn't lie on that route. How much it carries depends on its number too, so the activation energy adds its formation energy, with atoms taken from or given to the bulk. That is an effective energy at 300 °C, with the chemical potentials that the bulk's single defects set at the exact composition. δD is its number per area in equilibrium, with its vibrations' entropy, times its diffusion coefficient and an atom's volume, on a terrace with no steps or thermal expansion. Neither δD nor the activation energy is given where it forms for under 0.15 eV in this slab, since a face with so cheap a defect wouldn't stay as it was cut. Rates are from classical harmonic transition-state theory, with the forms in equilibrium with each other, and are poor for barriers under about 0.15 eV. All methods use r²SCAN's vibrations of all the free atoms, in which any mode under 0.4 THz counts as that, but for a saddle's unstable one. Diffusion is that of a walk on the listed hops. A hop with no prefactor of its own takes that of r²SCAN's limiting one, and a form with no vibrations of its own takes the entropy of r²SCAN's lowest. The walk's count of parallel paths can be threefold off. The temperatures stand for a working chip, an accelerated test and the hottest step in making its wiring, at zero pressure. The current's force isn't calculated here. Lengths are in Å, volumes in Å³, charges in e and moments in μB. Bader charges are rough, and are left out where the program found their basins unstable.", "search": {"about": "The potential tried hops of near atoms of either element into an empty site, and of two in a chain where one alone fell back. The defect had to stay within about 5 Å across, with at most three further misplaced atoms or empty sites, and no deeper than 1.6 Å. It sought no saddle over 7 eV. r²SCAN screened the likely hops by single points, and refined the lowest routes by climbing-image elastic bands.", "on the potential": {"forms": 145, "elastic bands": 1014}, "in r²SCAN": {"single points": 58, "relaxations": 5, "elastic bands": 7}}, "supercell": [[11.0834, -7.0635, 0.0], [11.0834, 7.0635, 0.0], [0.0, 0.0, 24.0]], "top layers of the clean face, in r²SCAN": {"Si": {"mean Bader charge": 1.21}, "Ir": {"mean Bader charge": -1.36}}, "forms, with energies over each method's lowest": [{"form": 1, "energy, eV": {"r²SCAN": 0.0, "PBEsol": 0.0, "RPBE": 0.0}, "in r²SCAN": {"parts": [{"part": "Ir vacancy", "site's depth under the top": 0.6, "neighbours": {"Si": "1 at 2.31, 1 at 2.33, 2 at 2.37, 1 at 2.49", "Ir": "1 at 2.66, 1 at 2.85"}, "neighbours in the perfect cell": {"Si": "2 at 2.35, 1 at 2.40, 2 at 2.44", "Ir": "1 at 2.80, 1 at 2.86"}, "neighbours' mean Bader charges": {"Si": 1.25, "Ir": -1.59}}], "structure": {"elements, in order": "Si24Ir16Si32Ir31", "positions": [[12.0891, -1.6901, 6.5], [12.8485, -5.2219, 6.5], [15.6194, -0.2375, 7.5789], [14.86, -3.7693, 7.5789], [12.0891, -0.1916, 9.3878], [12.8485, -3.7234, 9.3878], [17.6308, -1.6901, 6.5], [7.3068, 1.8417, 6.5], [21.161, -0.2375, 7.5789], [9.3183, 3.2942, 7.5789], [17.6308, -0.1916, 9.3878], [7.3068, 3.3402, 9.3878], [12.0891, 5.3734, 6.5], [12.8485, 1.8417, 6.5], [4.536, -0.2375, 7.5789], [14.86, 3.2942, 7.5789], [1.0057, -0.1916, 9.3878], [12.8485, 3.3402, 9.3878], [6.5474, -1.6901, 6.5], [18.3902, 1.8417, 6.5], [10.0777, -0.2375, 7.5789], [9.3183, -3.7693, 7.5789], [6.5474, -0.1916, 9.3878], [7.3068, -3.7234, 9.3878], [13.8466, -1.7315, 8.3542], [11.091, -5.2633, 8.3542], [11.0758, -2.2293, 8.6125], [2.7785, 1.3024, 8.6125], [19.3883, -1.7315, 8.3542], [5.5493, 1.8002, 8.3542], [16.6175, -2.2293, 8.6125], [8.3202, 1.3024, 8.6125], [2.7632, -1.7315, 8.3542], [11.091, 1.8002, 8.3542], [11.0758, 4.8342, 8.6125], [13.8619, 1.3024, 8.6125], [8.3049, -1.7315, 8.3542], [16.6327, 1.8002, 8.3542], [5.5341, -2.2293, 8.6125], [19.4036, 1.3024, 8.6125], [4.5367, 1.2944, 10.5259], [14.8781, -2.2382, 10.5169], [12.1254, -5.7322, 12.2894], [12.8396, -2.1887, 12.283], [15.5716, -4.135, 13.4393], [14.9228, -0.5677, 13.4388], [12.1617, -4.107, 14.8732], [12.8623, -0.5773, 14.9212], [10.0681, 1.2966, 10.529], [9.3261, 4.8354, 10.5328], [6.5562, 1.3323, 12.3016], [18.3969, -2.1911, 12.3079], [10.0081, 2.9135, 13.4541], [20.5531, -0.5279, 13.4713], [6.5429, 2.9739, 14.9085], [18.4251, -0.5631, 14.8738], [15.6111, 1.2938, 10.521], [3.7873, -2.2375, 10.5267], [12.1116, 1.3304, 12.3074], [12.8448, 4.8583, 12.2954], [15.5698, 2.9432, 13.4695], [3.8299, -0.612, 13.478], [12.0781, 2.944, 14.9202], [1.6763, -0.559, 14.8212], [10.0694, -5.7769, 10.5153], [9.3279, -2.238, 10.524], [17.6269, 1.3355, 12.2975], [7.2921, -2.2118, 12.3192], [9.9618, -4.1088, 13.426], [9.3673, -0.6059, 13.4703], [6.5293, -4.1029, 14.9503], [7.298, -0.5614, 14.934], [13.8675, -0.2181, 11.2536], [11.0684, -3.7723, 11.3121], [11.0973, -0.7003, 11.4908], [13.8488, -4.212, 11.4761], [2.5682, 1.4426, 14.0722], [11.138, -2.1329, 14.1894], [13.8951, -2.5977, 14.3203], [19.4108, -0.2037, 11.288], [5.5401, 3.3187, 11.2655], [16.6393, -0.6941, 11.4737], [8.3026, 2.8344, 11.4775], [8.2306, 1.4508, 14.1457], [16.6972, -2.0613, 14.1301], [5.4809, 0.9322, 14.3547], [8.3593, 4.4628, 14.3649], [2.7999, -0.2154, 11.2858], [11.0708, 3.3265, 11.2861], [11.1057, 6.3959, 11.5259], [13.8418, 2.8279, 11.4722], [13.794, 1.4587, 14.1711], [11.1516, 4.9936, 14.1212], [11.0548, 0.8994, 14.3598], [13.8735, 4.4465, 14.353], [8.3335, -0.2247, 11.2877], [16.6067, 3.3113, 11.277], [5.5634, -0.6992, 11.4834], [8.2974, -4.2249, 11.4518], [19.3597, 1.4619, 14.0458], [5.6056, -2.0672, 14.1845], [16.6129, 0.9253, 14.3846], [8.3352, -2.6106, 14.3974]]}}}, {"form": 2, "energy, eV": {"r²SCAN": 0.12, "PBEsol": 0.15, "RPBE": 0.1}, "in r²SCAN": {"parts": [{"part": "Ir vacancy", "site's depth under the top": 0.8}], "its vibrations' entropy over form 1's, in k": 0.5, "its share of these defects at 300 °C": 0.12}}, {"form": 3, "energy, eV": {"r²SCAN": 1.05, "PBEsol": 1.08, "RPBE": 0.9}, "in r²SCAN": {"parts": [{"part": "Ir vacancy", "site's depth under the top": 0.8}], "other atoms far off any site, with that distance": [["Si", 1.95]]}}, {"form": 4, "energy, eV": {"r²SCAN": 1.61, "PBEsol": 1.56, "RPBE": 1.41}, "in r²SCAN": {"parts": [{"part": "Ir vacancy", "site's depth under the top": 0.8}, {"part": "Ir vacancy", "site's depth under the top": 0.6}, {"part": "Ir on Si's site", "site's depth under the top": 0.0}, {"part": "Si adatom", "height over the top": 0.67, "straight beneath": "Si, 2.4 down", "neighbours": {"Si": "1 at 2.39", "Ir": "1 at 2.43, 1 at 2.47, 1 at 2.53, 1 at 2.55"}}], "the parts' distances from each other, from an antisite's lattice site": [2.8, 2.4, 4.28, 2.35, 2.55, 2.16], "other atoms far off any site, with that distance": [["Ir", 0.92], ["Si", 0.64]]}}, {"form": 5, "energy, eV": {"r²SCAN": 2.53, "PBEsol": 2.42, "RPBE": 2.24}, "in r²SCAN": {"parts": [{"part": "Ir vacancy", "site's depth under the top": 0.8}], "other atoms far off any site, with that distance": [["Ir", 1.52], ["Si", 0.88]]}}], "hops, with energies likewise": [{"hop": 1, "from form": 3, "to form": 2, "moves": ["Si goes 2.02 Å, from off the sites to Si's site"], "saddle, eV": {"r²SCAN": 1.12, "PBEsol": 1.15, "RPBE": 0.98}}, {"hop": 2, "from form": 1, "to form": 4, "moves": ["Si goes 2.25 Å, from Si's site to off the sites", "Ir goes 1.8 Å, from Ir's site to off the sites"], "saddle, eV": {"r²SCAN": 1.77, "PBEsol": 1.75, "RPBE": 1.55}}, {"hop": 3, "from form": 2, "to form": 1, "moves": ["Ir goes 2.55 Å, from Ir's site to Ir's site", "Si swings aside and back"], "saddle, eV": {"r²SCAN": 1.92, "PBEsol": 1.92, "RPBE": 1.71}, "r²SCAN Vineyard prefactor from form 1, THz": 14.0}, {"hop": 4, "from form": 2, "to form": 1, "moves": ["Ir goes 2.85 Å, from Ir's site to Ir's site"], "saddle, eV": {"r²SCAN": 2.1, "PBEsol": 2.05, "RPBE": 1.82}, "r²SCAN Vineyard prefactor from form 1, THz": 470.0}, {"hop": 5, "from form": 4, "to form": 3, "saddle, eV": {"r²SCAN": 2.09, "PBEsol": 2.07, "RPBE": 1.84}, "r²SCAN Vineyard prefactor from form 1, THz": 330.0}, {"hop": 6, "from form": 5, "to form": 2, "moves": ["Ir goes 1.57 Å, from off the sites to Ir's site"], "saddle, eV": {"r²SCAN": 2.57, "PBEsol": 2.48, "RPBE": 2.29}, "r²SCAN Vineyard prefactor from form 1, THz": 110.0}, {"hop": 7, "from form": 1, "to form": 5, "moves": ["Ir goes 1.71 Å, from Ir's site to off the sites", "Si goes 1.01 Å, from Si's site to off the sites"], "saddle, eV": {"r²SCAN": 2.73, "PBEsol": 2.63, "RPBE": 2.42}, "r²SCAN Vineyard prefactor from form 1, THz": 380.0}], "directions": {"along [100]": {"the hops in one period of r²SCAN's route, each in some orientation and sense": [4, 3], "limiting hop": {"r²SCAN": 4, "PBEsol": 4, "RPBE": 4}, "migration barrier, eV": {"r²SCAN": 2.1, "PBEsol": 2.05, "RPBE": 1.82, "spread": "0.28 eV, or 14% of their mean size"}, "activation energy, with its formation, eV": {"r²SCAN": 3.73, "PBEsol": 3.59, "RPBE": 3.33, "spread": "0.40 eV, or 11% of their mean size"}, "rates": {"r²SCAN unstable mode, i THz": 1.3, "r²SCAN Vineyard prefactor from form 1, in the fixed cell, THz": 470.0, "log10 of the passages over one such saddle each way, per second, over the number of defects in the lowest form": {"100 °C": {"r²SCAN": -13.6, "PBEsol": -13.0, "RPBE": -9.9, "spread": 3.7}, "300 °C": {"r²SCAN": -3.8, "PBEsol": -3.4, "RPBE": -1.3, "spread": 2.5}, "400 °C": {"r²SCAN": -1.0, "PBEsol": -0.7, "RPBE": 1.1, "spread": 2.1}}}, "log10 of the defect's own diffusion coefficient at 300 °C, in cm²/s": {"r²SCAN": -18.5, "PBEsol": -18.2, "RPBE": -16.3}, "log10 of δD, in cm³/s": {"100 °C": {"r²SCAN": -58.0, "PBEsol": -56.3, "RPBE": -52.9, "spread": 5.1}, "300 °C": {"r²SCAN": -40.6, "PBEsol": -39.6, "RPBE": -37.3, "spread": 3.3}, "400 °C": {"r²SCAN": -35.8, "PBEsol": -34.9, "RPBE": -32.9, "spread": 2.9}}, "limiting saddle, in r²SCAN": {"moving atoms": [{"element": "Ir", "off the straight line": 0.64, "neighbours": {"Si": "2 at 2.28, 2 at 2.59"}, "Bader charge": -1.47}], "structure": {"elements, in order": "Si24Ir16Si32Ir31", "positions": [[12.0891, -1.6901, 6.5], [12.8485, -5.2219, 6.5], [15.6194, -0.2375, 7.5789], [14.86, -3.7693, 7.5789], [12.0891, -0.1916, 9.3878], [12.8485, -3.7234, 9.3878], [17.6308, -1.6901, 6.5], [7.3068, 1.8417, 6.5], [21.161, -0.2375, 7.5789], [9.3183, 3.2942, 7.5789], [17.6308, -0.1916, 9.3878], [7.3068, 3.3402, 9.3878], [12.0891, 5.3734, 6.5], [12.8485, 1.8417, 6.5], [4.536, -0.2375, 7.5789], [14.86, 3.2942, 7.5789], [1.0057, -0.1916, 9.3878], [12.8485, 3.3402, 9.3878], [6.5474, -1.6901, 6.5], [18.3902, 1.8417, 6.5], [10.0777, -0.2375, 7.5789], [9.3183, -3.7693, 7.5789], [6.5474, -0.1916, 9.3878], [7.3068, -3.7234, 9.3878], [13.8466, -1.7315, 8.3542], [11.091, -5.2633, 8.3542], [11.0758, -2.2293, 8.6125], [2.7785, 1.3024, 8.6125], [19.3883, -1.7315, 8.3542], [5.5493, 1.8002, 8.3542], [16.6175, -2.2293, 8.6125], [8.3202, 1.3024, 8.6125], [2.7632, -1.7315, 8.3542], [11.091, 1.8002, 8.3542], [11.0758, 4.8342, 8.6125], [13.8619, 1.3024, 8.6125], [8.3049, -1.7315, 8.3542], [16.6327, 1.8002, 8.3542], [5.5341, -2.2293, 8.6125], [19.4036, 1.3024, 8.6125], [4.5517, 1.2804, 10.5174], [14.8771, -2.2498, 10.5347], [12.1066, -5.7524, 12.2589], [12.8263, -2.249, 12.3375], [15.2793, -4.1461, 13.4023], [14.9195, -0.5661, 13.458], [12.0606, -4.0854, 14.9337], [12.8244, -0.5006, 14.9428], [10.0867, 1.2915, 10.5347], [9.3377, 4.8343, 10.5156], [6.6062, 1.3113, 12.2687], [18.3898, -2.1944, 12.2721], [10.0651, 3.0392, 13.4742], [20.4559, -0.611, 13.4893], [6.3398, 2.7101, 14.781], [18.3385, -0.5933, 14.8891], [15.6048, 1.2817, 10.5268], [3.7851, -2.2567, 10.5242], [12.1002, 1.3331, 12.3136], [12.852, 4.8685, 12.3338], [15.5451, 3.0227, 13.4557], [4.0099, -0.4863, 13.3243], [12.1534, 3.066, 14.9281], [2.0582, -0.2015, 14.8752], [10.0707, -5.7856, 10.5238], [9.3322, -2.2379, 10.5266], [17.6362, 1.3374, 12.2996], [7.3118, -2.2177, 12.3334], [10.0383, -4.0978, 13.4461], [9.4098, -0.5547, 13.4784], [6.5672, -4.0769, 14.9215], [7.2935, -0.4855, 14.8813], [13.8733, -0.2489, 11.295], [11.091, -3.7579, 11.2351], [11.1127, -0.718, 11.4821], [13.8564, -4.3206, 11.4415], [11.1397, -2.0244, 14.233], [11.1934, -6.1292, 14.3452], [13.8398, -2.5964, 14.4602], [19.4102, -0.2078, 11.2923], [5.5268, 3.2879, 11.37], [16.6348, -0.7042, 11.4824], [8.3199, 2.8612, 11.4618], [8.1585, 1.4878, 14.0213], [16.6333, -2.1699, 14.0751], [4.2603, 1.1746, 14.8628], [8.2625, 4.4303, 14.337], [2.7926, -0.2114, 11.248], [11.0915, 3.3169, 11.2604], [11.0948, 6.3492, 11.4886], [13.854, 2.8193, 11.4819], [13.8066, 1.5087, 14.1837], [11.201, 5.0742, 14.1913], [11.0554, 1.017, 14.3807], [13.9335, 4.6554, 14.4014], [8.3483, -0.2136, 11.2931], [16.6195, 3.3066, 11.2647], [5.5819, -0.7266, 11.4994], [8.3156, -4.2267, 11.4729], [19.3426, 1.4545, 14.1072], [5.6348, -1.991, 14.2484], [16.5932, 0.958, 14.3743], [8.3594, -2.5735, 14.3927]]}}}, "across [100]": {"the hops in one period of r²SCAN's route, each in some orientation and sense": [7, 6, 4, 7, 6, 4], "limiting hop": {"r²SCAN": 7, "PBEsol": 7, "RPBE": 7}, "migration barrier, eV": {"r²SCAN": 2.73, "PBEsol": 2.63, "RPBE": 2.42, "spread": "0.31 eV, or 12% of their mean size"}, "activation energy, with its formation, eV": {"r²SCAN": 4.37, "PBEsol": 4.17, "RPBE": 3.94, "spread": "0.43 eV, or 10% of their mean size"}, "rates": {"r²SCAN unstable mode, i THz": 2.5, "r²SCAN Vineyard prefactor from form 1, in the fixed cell, THz": 380.0, "log10 of the passages over one such saddle each way, per second, over the number of defects in the lowest form": {"100 °C": {"r²SCAN": -22.4, "PBEsol": -20.9, "RPBE": -18.2, "spread": 4.2}, "300 °C": {"r²SCAN": -9.5, "PBEsol": -8.5, "RPBE": -6.7, "spread": 2.8}, "400 °C": {"r²SCAN": -5.9, "PBEsol": -5.1, "RPBE": -3.6, "spread": 2.3}}}, "log10 of the defect's own diffusion coefficient at 300 °C, in cm²/s": {"r²SCAN": -24.5, "PBEsol": -23.5, "RPBE": -21.8}, "log10 of δD, in cm³/s": {"100 °C": {"r²SCAN": -67.1, "PBEsol": -64.5, "RPBE": -61.3, "spread": 5.8}, "300 °C": {"r²SCAN": -46.6, "PBEsol": -44.9, "RPBE": -42.8, "spread": 3.8}, "400 °C": {"r²SCAN": -40.9, "PBEsol": -39.5, "RPBE": -37.7, "spread": 3.2}}, "limiting saddle, in r²SCAN": {"moving atoms": [{"element": "Ir", "off the straight line": 0.1, "neighbours": {"Si": "2 at 2.33, 1 at 2.43, 1 at 2.78", "Ir": "1 at 2.75, 1 at 2.88"}, "Bader charge": -1.08}, {"element": "Si", "off the straight line": 0.05, "neighbours": {"Ir": "1 at 2.33, 2 at 2.36", "Si": "1 at 2.60"}, "Bader charge": 1.09}], "structure": {"elements, in order": "Si24Ir16Si32Ir31", "positions": [[12.0891, -1.6901, 6.5], [12.8485, -5.2219, 6.5], [15.6194, -0.2375, 7.5789], [14.86, -3.7693, 7.5789], [12.0891, -0.1916, 9.3878], [12.8485, -3.7234, 9.3878], [17.6308, -1.6901, 6.5], [7.3068, 1.8417, 6.5], [21.161, -0.2375, 7.5789], [9.3183, 3.2942, 7.5789], [17.6308, -0.1916, 9.3878], [7.3068, 3.3402, 9.3878], [12.0891, 5.3734, 6.5], [12.8485, 1.8417, 6.5], [4.536, -0.2375, 7.5789], [14.86, 3.2942, 7.5789], [1.0057, -0.1916, 9.3878], [12.8485, 3.3402, 9.3878], [6.5474, -1.6901, 6.5], [18.3902, 1.8417, 6.5], [10.0777, -0.2375, 7.5789], [9.3183, -3.7693, 7.5789], [6.5474, -0.1916, 9.3878], [7.3068, -3.7234, 9.3878], [13.8466, -1.7315, 8.3542], [11.091, -5.2633, 8.3542], [11.0758, -2.2293, 8.6125], [2.7785, 1.3024, 8.6125], [19.3883, -1.7315, 8.3542], [5.5493, 1.8002, 8.3542], [16.6175, -2.2293, 8.6125], [8.3202, 1.3024, 8.6125], [2.7632, -1.7315, 8.3542], [11.091, 1.8002, 8.3542], [11.0758, 4.8342, 8.6125], [13.8619, 1.3024, 8.6125], [8.3049, -1.7315, 8.3542], [16.6327, 1.8002, 8.3542], [5.5341, -2.2293, 8.6125], [19.4036, 1.3024, 8.6125], [4.5285, 1.303, 10.5222], [14.8577, -2.2473, 10.5334], [12.0816, -5.8521, 12.3423], [12.8248, -2.2034, 12.3066], [15.5195, -4.1283, 13.4576], [14.9271, -0.5583, 13.4485], [12.141, -4.068, 14.869], [12.8321, -0.5234, 14.92], [10.0577, 1.2901, 10.5336], [9.2888, 4.8055, 10.5172], [6.5496, 1.3371, 12.3159], [18.3797, -2.1793, 12.3166], [10.0116, 3.0631, 13.4322], [20.4343, -0.469, 13.4463], [6.5199, 3.0067, 14.9303], [18.3826, -0.5139, 14.9085], [15.6001, 1.3038, 10.5284], [3.7715, -2.2512, 10.5274], [12.0857, 1.3376, 12.3156], [12.7652, 4.8791, 12.3695], [15.5625, 2.977, 13.4692], [3.8229, -0.6126, 13.3912], [12.228, 2.9709, 15.0411], [2.2777, -0.5219, 15.4749], [10.047, -5.7821, 10.5081], [9.3351, -2.2516, 10.532], [17.6162, 1.3361, 12.3325], [7.2975, -2.1973, 12.3307], [9.9189, -4.0393, 13.4453], [9.3692, -0.5259, 13.4829], [6.5021, -4.0497, 14.9819], [7.29, -0.4939, 14.9353], [13.8574, -0.215, 11.2763], [11.0556, -3.8308, 11.36], [11.0934, -0.7147, 11.4923], [13.8145, -4.2365, 11.5048], [2.5504, 1.403, 14.1406], [11.1255, -2.0514, 14.2294], [13.8742, -2.5683, 14.3644], [19.3918, -0.2059, 11.2598], [5.5167, 3.322, 11.2946], [16.6272, -0.6875, 11.486], [8.285, 2.8441, 11.4867], [8.2299, 1.5362, 14.1765], [16.6894, -2.0473, 14.149], [5.4595, 0.9505, 14.3684], [8.3915, 4.5324, 14.3683], [2.7836, -0.2255, 11.2467], [11.0645, 3.3154, 11.279], [11.054, 6.2786, 11.3513], [13.8249, 2.8629, 11.5223], [13.8, 1.4728, 14.1703], [11.5557, 6.15, 14.0527], [11.0337, 1.0747, 14.4086], [13.8695, 4.4786, 14.4528], [8.3327, -0.2241, 11.2872], [16.598, 3.3166, 11.2949], [5.5577, -0.6925, 11.4857], [8.2844, -4.2254, 11.4675], [19.3087, 1.5468, 14.1128], [5.5919, -2.0317, 14.1856], [16.5774, 0.9565, 14.4239], [8.3234, -2.5366, 14.4254]]}}}}, "for reference, copper's vacancy on (111), calculated alike": {"migration barrier, eV": {"r²SCAN": 0.74, "PBEsol": 0.75, "RPBE": 0.63}, "activation energy, with its formation, eV": {"r²SCAN": 1.61, "PBEsol": 1.68, "RPBE": 1.35}}, "doubts": ["Some of these results are doubtful; see the notes after them."], "notes_on_the_results": {"doubts": ["The potential's search left paths untried or unsettled that might be lower.", "The crystal distorts easily: one vacancy or antisite can shift half of the bulk cell's atoms by about 0.05 Å or more, so its defects' energies and entropies may depend on the cell more than most crystals' do."]}, "run_times": ["r²SCAN relaxation of the crystal, and its stresses in each functional, in the DFT code (8 atoms): 102 s on 16 vCPUs (AMD EPYC).", "r²SCAN relaxation of the clean face in the DFT code (26 atoms): 48 s on 16 vCPUs (AMD EPYC).", "r²SCAN relaxation (104 atoms): 92 s on 16 vCPUs (AMD EPYC).", "r²SCAN single point, with a search for lower electronic states, in the DFT code, in which at least one calculation stopped for want of memory (104 atoms): 1,211 s on 16 vCPUs (AMD EPYC).", "r²SCAN single point, with a search for lower electronic states, in the DFT code (104 atoms): 594 s on 32 vCPUs (AMD EPYC).", "PBEsol single point, with a search for lower electronic states, in the DFT code, 11 runs (103 to 104 atoms): 15 to 28 s each on one H200.", "RPBE single point, with a search for lower electronic states, in the DFT code, 11 runs (103 to 104 atoms): 16 to 28 s each on one H200.", "r²SCAN vibrations in the DFT code, 5 runs (103 to 104 atoms): 111 to 799 s each on one H200.", "search for forms and paths on a learned potential (103 atoms): 5,519 s on 16 vCPUs (AMD EPYC).", "r²SCAN single points on proposed structures in the DFT code, 10 runs (103 atoms): 9 to 25 s each on one H200.", "r²SCAN relaxation, 5 runs (103 atoms): 12 to 14 s each on one H200.", "r²SCAN climbing-image elastic band in the DFT code, 6 runs (103 atoms): 29 to 59 s each on one H200.", "r²SCAN single point, with a search for lower electronic states, in the DFT code, 11 runs (103 atoms): 41 to 65 s each on one H200.", "RPBE single point, with a search for lower electronic states, in the DFT code, 2 runs (103 atoms): 17 to 22 s each on one H100.", "PBEsol single point, with a search for lower electronic states, in the DFT code, 2 runs (103 atoms): 16 to 19 s each on one H100.", "search for forms and paths on a learned potential (103 atoms): 2,162 s on 32 vCPUs (Intel Xeon).", "r²SCAN single points on proposed structures in the DFT code (103 atoms): 17 s on one H100.", "r²SCAN climbing-image elastic band in the DFT code (103 atoms): 59 s on one H100.", "r²SCAN single point, with a search for lower electronic states, in the DFT code (103 atoms): 58 s on one H100."]}